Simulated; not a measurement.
{"formula": "SrCuAlTe3", "space_group": "P2_1/m", "property": "band gap", "method": {"name": "HSE06, without phonons or spin–orbit coupling, but for the values that name the coupling", "program": "dft", "known_error": "In our tests on 80 compounds of Cu or Ag, HSE06 missed the measured gap by 0.35 eV on average, and was usually too narrow."}, "notes": ["HSE06's band edges were sought on its k-mesh, at points where the ground state's bands lie at or near their edges, and where its own levels pointed to a narrower gap. So a place that symmetry doesn't fix is usually taken from those bands, and is only rough.", "The change that spin–orbit coupling makes to the gap is from HSE06 made self-consistent with it.", "Coordinates of k are in the reciprocal axes of the conventional cell."], "values": {"band_gap_eV": 0.9, "gap_type": "indirect", "valence_top_at": "Γ", "conduction_bottom_at": "zone-boundary point k = (0, 0, 0.5)", "least_direct_gap_eV": 0.98, "least_direct_gap_at": "near k = (0.16, 0, −0.25)", "band_gap_with_spin_orbit_eV": 0.82, "least_direct_gap_with_spin_orbit_eV": 0.92}, "structure": {"cell": {"a": 8.704, "b": 4.194, "c": 9.283, "beta": 104.35}, "sites": [["Sr", "2e", 0.1834, 0.25, 0.2542], ["Cu", "2e", 0.061, 0.25, 0.5691], ["Al", "2e", 0.6647, 0.25, 0.1498], ["Te", "2e", 0.1201, 0.25, 0.8664], ["Te", "2e", 0.5583, 0.25, 0.8473], ["Te", "2e", 0.7553, 0.25, 0.4566]], "relaxed_in": "r²SCAN+rVV10", "starting_structure": "a calculated one from the Open Quantum Materials Database"}, "ground_state": {"method": "r²SCAN+rVV10", "program": "dft", "energy_above_hull_meV_per_atom": 93, "band_gap_eV": 0.44, "band_gap_with_spin_orbit_eV": 0.4, "magnetic_order": "none"}, "run_times": {"this_property": ["HSE06 single point with band energies, 2 runs (12 atoms): 14 s (12 k-points, bands at 2 k-points) and 28 s (48 k-points, bands at 6 k-points) on 16 vCPUs (AMD EPYC).", "HSE06 single point (12 atoms, 48 k-points): 23 s on 16 vCPUs (AMD EPYC).", "HSE06+SOC single point with band energies (12 atoms, 12 k-points, bands at 2 k-points): 39 s on 32 vCPUs (AMD EPYC).", "Together these used 38 vCPU-minutes."]}}